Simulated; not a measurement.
{"property": "migration barrier of a dopant or an impurity", "host": "GaP", "host_structure": "zinc-blende", "guest": "Ru", "defect": "interstitial Ru", "charge": 2, "unpaired_electrons": 0, "choice_of_charge": "A rough first look in r²SCAN tried the charges +4, +3, +2, +1 and 0, and set aside +4 and +3, for which it had no lowest form that held its carriers. This one was taken as the lowest of the rest over part of the gap. It needn't be the stable one at a given Fermi level.", "definition": "The highest point of the lowest path that was found on which the guest can travel without end in at least one direction, counted from the defect's lowest form (a form is a relaxed local minimum), at a fixed charge and spin. As for diffusion in equilibrium, the path needn't pass through that form, though a guest that starts there has to get out of it first. The guest may take a host atom's site while that atom stays beside it (within 3.3 Å for the lowest form, unless the path has a lower one, and about 4.7 Å on the way, or 0.3 Å more in the larger cell). It leaves out the energy to form the defect, and any trapping at others.", "method": "Plane-wave PAW DFT in our DFT code, on the host's r²SCAN lattice, with the supercell fixed and all atoms free. Forms were relaxed from many starts and joined by climbing-image elastic bands, in r²SCAN at 420 eV, in 64 sites with 2×2×2 k-points. The search then went on from its low forms and hops in 216 sites with one mean-value k-point. In all it took 196 relaxations and 116 bands in r²SCAN. r²SCAN's barrier is from single points on the deciding structures, at 520 eV with 2×2×2 k-points. HSE06's adds to each of those the change from r²SCAN to HSE06 in the 64-site cell, where both relaxed the forms and the bands. HSE06 had no search of its own. The barrier has no spin polarisation. Single points at 420 eV, with the searches' k-points, then tested the lowest form and the highest saddle against r²SCAN's triplet and, if that lay under 2.5 eV above, against a start with opposite spins. Warnings about magnetism can come from those. A charged cell has a uniform background, and no correction, which would nearly cancel in a barrier. There is no zero-point, thermal, spin–orbit or added dispersion term.", "known_errors": "Against measured barriers of interstitials, r²SCAN missed 13 in covalent semiconductors, mostly silicon, by 0.11 eV on average (at worst 0.75 too low); 5 of H, Li and He in TiO₂, SnO₂ and In₂O₃ by 0.42 eV on average (at worst 1.15 too low); and 10 loosely measured ones, most in nitrides, by 0.43 eV on average (at worst 1.15 too low). HSE06 did about as well. None was of a halogen or in HfO₂, ZrO₂ or Al₂O₃, and a measured barrier can include trapping or be along a harder direction. The search can miss a lower form or path. A second one, with other random starts and twice the effort, moved 3 of 97 barriers by over 0.1 eV. VASP, on the same structures, came within 0.02 eV of 18 r²SCAN barriers of closed-shell defects in hosts with a gap, on average, and 0.11 at worst.", "doubts": ["Some of these results are doubtful; see the notes after them."], "migration_barrier_eV": {"r2SCAN": 1.69, "HSE06": 1.91}, "r2SCAN_barrier_is_for_travel": "in all three dimensions", "directions": {"about": "These are r²SCAN's as relaxed, and those by extent count from form A. Directions and planes are in the conventional cell, and stand for their equivalents, which together may span more dimensions than one path does. All but the lowest had a lighter search, and so are upper bounds.", "r2SCAN_barriers_by_extent_of_travel_eV": {"in all three dimensions": 1.66}}, "path": {"about": "Structures and energies here are r²SCAN's as relaxed, before the final single points, and energies count from form A. A letter stands for all of a form's copies by symmetry, and a hop may be taken either way. Up to five of the lowest forms are listed, with those on the path. Other atoms than those named may lie well off their sites. A hop's end can differ from its form's energy, since with few k-points the copies do, and since nearly alike structures count as one form.", "forms": {"A": {"r2SCAN_energy_eV": 0.0, "is": "Ru between the sites. Nearest to the guest are 4 Ga at 2.56 to 2.57 Å and 6 P at 2.67 Å."}, "B": {"r2SCAN_energy_eV": 0.69, "is": "Ru on a site of Ga, with a displaced Ga atom 2.4 Å from it. Nearest to the guest are 4 P at 2.30 to 2.36 Å and 1 Ga at 2.43 Å."}, "C": {"r2SCAN_energy_eV": 1.02, "is": "Ru between the sites. Nearest to the guest are 3 P at 2.27 Å and 3 Ga at 2.55 Å."}, "D": {"r2SCAN_energy_eV": 1.24, "is": "Ru between the sites. Nearest to the guest are 1 P at 2.07 Å and 3 Ga at 2.57 to 2.59 Å."}, "E": {"r2SCAN_energy_eV": 1.35, "is": "Ru on a site of Ga, with a displaced Ga atom 2.5 Å from it. Nearest to the guest are 4 P at 2.27 to 2.37 Å and 1 Ga at 2.52 Å."}}, "hops": [{"hop": 1, "between": ["A", "C"], "largest_moves": "Ru by 1.7 Å", "r2SCAN_energies_along_it_eV": [0.0, 0.29, 1.11, 1.66, 1.49, 1.14], "is_the_highest": true, "its_moments_or_occupations_change_on_the_way": true}, {"hop": 2, "between": ["C", "C"], "largest_moves": "Ru by 1.1 Å", "r2SCAN_energies_along_it_eV": [1.14, 1.43, 1.3, 1.26, 1.02]}], "a_sequence_of_hops_that_repeats": [1, 2, 1], "at_the_highest_saddle": "Nearest to the guest are 1 P at 2.15 Å, 2 Ga at 2.40 to 2.50 Å and 2 P at 2.43 to 2.48 Å."}, "other_spins_with_energies_over_this_lowest_form": [{"unpaired_electrons": 2, "lowest_form_eV": {"r2SCAN_in_the_smaller_cell": 0.8}, "top_of_its_path_eV": {"r2SCAN_in_the_smaller_cell": 1.57}}, {"unpaired_electrons": 4, "lowest_form_eV": {"r2SCAN_in_the_smaller_cell": 0.87}, "top_of_its_path_eV": {"r2SCAN_in_the_smaller_cell": 1.69}}], "r2SCAN_as_relaxed_by_sites_in_the_supercell_eV": {"64": 1.7, "216": 1.66, "64, for the larger cell's form and saddle": 1.7}, "structures": {"about": "The cells are the host's r²SCAN ones. The atoms are those within 4.5 Å of the guest, in Å from it, as r²SCAN relaxed them. The saddle needn't lie beside the lowest form.", "space_group": "F-43m (216)", "conventional_cell_ang": [[5.451, 0.0, 0.0], [0.0, 5.451, 0.0], [0.0, 0.0, 5.451]], "supercell_ang": [[0.0, -16.353, 0.0], [-16.353, 0.0, 0.0], [0.0, 0.0, -16.353]], "lowest_form": ["Ru 0.00 0.00 0.00", "Ga 1.48 -1.48 1.48", "Ga 1.48 1.48 -1.48", "Ga -1.48 1.48 1.48", "Ga -1.48 -1.49 -1.48", "P 2.67 0.00 0.00", "P 0.00 2.67 0.00", "P 0.00 0.00 -2.67", "P -2.67 0.00 0.00", "P 0.00 0.00 2.67", "P 0.00 -2.67 0.00"], "highest_saddle": ["Ru 0.00 0.00 0.00", "P -0.32 2.03 -0.64", "Ga -2.08 0.39 1.13", "P -0.34 -0.88 2.24", "P 2.29 -0.81 -0.50", "Ga 1.09 0.40 -2.21", "Ga 0.96 -2.41 0.82", "P -3.09 -0.88 -0.57", "Ga -1.69 -2.25 -1.92", "P -0.41 -0.92 -3.39", "Ga 1.06 3.28 0.85", "P 2.37 1.87 2.20", "P -0.40 -3.68 -0.57", "Ga 1.04 0.51 3.59", "Ga 3.74 0.50 0.86", "Ga -1.81 3.27 -1.98", "P -3.23 1.93 2.29"]}, "notes_on_the_results": {"doubts": ["At the highest saddle the closed shell isn't the lowest electronic state. With opposite spins free to part, and no net moment, a single point is lower in r²SCAN by 0.10 eV; in HSE06, on r²SCAN's structure in the smaller cell, by 0.21 eV; in HSE06, at its own highest saddle in the smaller cell, by 0.22 eV. In r²SCAN a state with two unpaired electrons is 0.06 eV lower than the closed shell. The barrier as calculated is the closed shell's, and so may be too high, though another hop, which wasn't tested, could limit its fall.", "If the spin changes on the way, to 2 unpaired electrons, the barrier in r²SCAN in the smaller cell could be as low as 1.57 eV. The crossing between the spins wasn't calculated."]}, "warnings_in_any_run_including_those_set_aside": {"cutoff_below_recommended": "The cutoff of 420 eV is below the recommended 500 eV.", "changed_orbitals": "An atom's p, d or f electrons moved to other orbitals or atoms between two SCF runs.", "neb_electronic_states": "The barrier may be based on energies from two different electronic states.", "neb_end_point": "The last end point is at least 0.064 eV higher than another geometry on the same side of the energy maximum, so the barrier from this end point is underestimated.", "changed_spin": "The magnetic moment of an atom or the cell changed by 0.2 Bohr magnetons between two SCF runs.", "lost_moment": "An atom or the cell lost its initial magnetic moment."}, "run_times": ["a first look at one charge, with several r²SCAN relaxations side by side, in our DFT code (65 atoms): 1,028 s on 16 vCPUs (AMD EPYC).", "a stretch of the search, which is many r²SCAN relaxations and elastic bands, in our DFT code, 19 runs (65 to 217 atoms): 4,328 to 9,230 s each on 16 vCPUs (AMD EPYC, Intel Xeon).", "r²SCAN single point, in our DFT code, 12 runs (65 atoms): 26 to 115 s each on 16 vCPUs (AMD EPYC, Intel Xeon).", "r²SCAN single point, at the higher cutoff and on the finer mesh, in our DFT code, 4 runs (217 atoms): 280 to 532 s each on 16 vCPUs (AMD EPYC).", "relaxations in r²SCAN and then in HSE06, in our DFT code, 2 runs (65 atoms): 198 to 708 s each on 16 vCPUs (AMD EPYC).", "elastic bands in r²SCAN and then in HSE06, with their ends' relaxations, in our DFT code, 2 runs (65 atoms): 1,448 to 2,612 s each on 16 vCPUs (AMD EPYC).", "HSE06 single point, in our DFT code, 2 runs (65 atoms): 196 to 559 s each on 16 vCPUs (AMD EPYC).", "r²SCAN single points that test a closed shell against spin-polarised states, in our DFT code (217 atoms): 963 s on 16 vCPUs (AMD EPYC).", "r²SCAN and HSE06 single points that test a closed shell against spin-polarised states, in our DFT code, 2 runs (65 atoms): 846 to 876 s each on 16 vCPUs (AMD EPYC).", "a stretch of the search, which is many r²SCAN relaxations and elastic bands, in our DFT code, 2 runs (217 atoms): 2,197 to 6,034 s each on 32 vCPUs (AMD EPYC).", "r²SCAN single point, at the higher cutoff and on the finer mesh, in our DFT code, 2 runs (217 atoms): 459 to 510 s each on 32 vCPUs (AMD EPYC).", "elastic bands in r²SCAN and then in HSE06, with their ends' relaxations, in our DFT code, 2 runs (65 atoms): 1,498 to 3,889 s each on 32 vCPUs (AMD EPYC, Intel Xeon)."]}